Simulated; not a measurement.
{"formula": "GaAl3O6", "space_group": "R-3", "property": "surface energy and band edges", "of": {"face": "(1 0 -1 1)", "termination": "GaO, with O at 0.23 Å beneath it as cut"}, "method": {"name": "r²SCAN on a slab, with HSE06 for the band edges that are marked so", "program": "dft", "known_error": "In our tests on ten faces, ionisation energies were on average 0.4 eV off in HSE06 and 0.8 in r²SCAN, and up to 1.1 and 1.7 too low (MgO), and seven faces' affinities 0.3 and 0.4 eV off on average, and up to 0.9 and 1.2; the surface energy is untested."}, "notes": ["The band edges are the crystal's own, and leave out the face's states in the gap.", "The cut breaks 14.1 Al–O (1.86 to 1.98 Å) and 9.4 Ga–O (1.91 to 2.06 Å) bonds per nm², for the two new faces together.", "The slab is bare and stoichiometric. A learned potential (PET-OMat) chose its cut and starting positions, from which r²SCAN relaxed it, with its middle held. A reconstruction may have been missed.", "The remaining notes are on the crystal's structure and ground state.", "The gap in r²SCAN is typically 20 to 30% too narrow, by our tests."], "structure": {"cell": {"a": 4.816, "c": 26.233}, "sites": [["Ga", "6c", 0, 0, 0.0722], ["Al", "6c", 0, 0, 0.1751], ["Al", "6c", 0, 0, 0.3246], ["Al", "6c", 0, 0, 0.4272], ["O", "18f", 0.0011, 0.3114, 0.1259], ["O", "18f", 0.0115, 0.7051, 0.3746]], "relaxed_in": "r²SCAN", "starting_structure": "an ordered model of a disordered alloy, made by putting other elements into a structure from the Materials Project or the Crystallography Open Database and relaxing it with the learned potential PET-OMat", "slab": {"atoms": 100, "thickness_A": 20.6, "surface_cell": {"a": 4.82, "b": 9.18, "gamma": 105.2}}}, "values": {"surface_energy_J_per_m2": 2.14, "ionisation_energy_eV": 7.24, "electron_affinity_eV": 1.42, "ionisation_energy_hse06_eV": 7.95, "electron_affinity_hse06_eV": 1.06, "gap_at_face_eV": 3.7, "filled_surface_states_above_valence_top_eV": 0.58, "empty_surface_states_below_conduction_bottom_eV": 1.55, "tensile_surface_stress_averaged_over_directions_N_per_m": 0.3, "outer_atoms_move_out_from_slab_middle_A": {"Ga": -0.25, "O": -0.02}}, "ground_state": {"method": "r²SCAN", "program": "dft", "energy_above_hull_meV_per_atom": 13, "magnetic_order": "none"}, "notes_on_the_results": {"notes": ["Another cut of this face gives 2.1 J/m²."]}, "run_times": {"this_property": ["The learned potential PET-OMat, first guess at the structure, which DFT may not use (20 atoms): 9 s on 4 vCPUs (AMD EPYC).", "The learned potential PET-OMat, screening and relaxations of candidate slabs, 4 runs: from 84 s (at most 128 atoms, 1 face) to 6.2 min (at most 128 atoms, 12 faces) on 16 vCPUs (Intel Xeon), summing to 13 min.", "r²SCAN single point, 11 runs (cell with vacuum): from 7 s (60 atoms, 6 k-points) to 31 s (100 atoms, 15 k-points) on 16 vCPUs (AMD EPYC), summing to 2.7 min.", "r²SCAN single point, 5 runs: from 10 s (20 atoms, 70 k-points) to 21 s (40 atoms, 25 k-points, cell with vacuum) on 4 vCPUs (AMD EPYC), summing to 69 s.", "r²SCAN relaxation in a fixed cell, 8 runs (cell with vacuum): from 11 s (40 atoms, 16 k-points, 5 steps) to 32 s (100 atoms, 8 k-points, 5 steps) on 16 vCPUs (AMD EPYC), summing to 3.0 min.", "r²SCAN single point with band energies, 4 runs (cell with vacuum): from 21 s (60 atoms, 25 k-points, bands at 14 k-points) to 69 s (100 atoms, 10 k-points, bands at 22 k-points) on 16 vCPUs (AMD EPYC), summing to 3.4 min.", "r²SCAN single point with band energies, 2 runs (20 atoms, bands at 1 k-point): 5 s (49 k-points) and 6 s (32 k-points) on 4 vCPUs (AMD EPYC).", "HSE06 single point with band energies (20 atoms, 32 k-points, bands at 1 k-point): 14 s on 16 vCPUs (AMD EPYC).", "HSE06 single point, 4 runs (cell with vacuum): from 76 s (40 atoms, 9 k-points) to 6.9 min (60 atoms, 6 k-points) on 16 vCPUs (AMD EPYC), summing to 21 min.", "Together these used 12 vCPU-hours.", "These runs were for 4 cuts of its faces together."]}}